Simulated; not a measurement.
{"formula": "VSe", "space_group": "P6_3/mmc", "property": "magnetocrystalline anisotropy and orbital moments", "method": {"name": "r²SCAN with spin–orbit coupling, in the projected form, by second variation, without the spins' canting", "program": "dft", "known_error": "On insulators with first-row d³ or high-spin d⁵ ions in our tests, it missed the measured anisotropy by up to 0.35 meV per magnetic atom. On eight of those in the DFT code, second variation missed by up to 0.13 meV, which was half of that crystal's measured value, and gave the wrong sign for one with a tiny anisotropy. r²SCAN has no unique form for spins that can tilt. On 60 random magnets with small cells, in the DFT code but with older PAW data and coarser k-meshes, the spin–orbit part in its multicollinear form, which we trust less, differed from the projected form's by a median of 21%, and had the other sign for 6."}, "notes": ["These values belong to the calculated collinear order, which may well not be the real one, and another order would have others.", "The anisotropy is for 0 K, and includes the dipolar energy. We haven't tested the orbital moments against measurements.", "The remaining notes are on the crystal's structure and ground state.", "A non-collinear magnetic order, of which none was calculated, may be lower.", "r²SCAN can choose the wrong magnetic order, or give one to a crystal that really has none."], "caution": "The crystal's structure or ground state is in some doubt; see the notes after the results.", "values": {"anisotropy_constant_MJ_per_m3": 0.065, "anisotropy_energy_meV_per_magnetic_atom": 0.015, "easy_axis": "[120]", "hard_axis": "c", "direction_is_clear_of_the_known_error": false, "orbital_moments_μB": {"spins along [120]": {"V": -0.009}, "spins along a": {"V": -0.009}}}, "structure": {"cell": {"a": 3.75, "c": 6.048}, "sites": [["V", "2a", 0, 0, 0], ["Se", "2c", "1/3", "2/3", 0.25]], "relaxed_in": "r²SCAN", "starting_structure": "a measured one from the Crystallography Open Database"}, "ground_state": {"method": "r²SCAN", "program": "dft", "energy_above_hull_meV_per_atom": 0, "magnetic_order": "antiferromagnetic"}, "notes_on_the_results": {"notes": ["In the calculated order, spins are opposed in all of the V–V pairs at 3.02 Å and in 2/3 at 3.75 Å. The real crystal's pattern can be another.", "Spin–orbit coupling is added to the collinear state by second variation. In r²SCAN the spin moments within atomic spheres are V ±2.39 μB. Without spin–orbit coupling, and on a rough k-mesh, the gap is about 1.5 eV.", "The easiest direction comes out as [120]. Spins along a cost 0.0148 meV per magnetic atom more, and along c, the hardest, 0.0670. The barrier between the first two is K = 0.065 MJ/m³, to within about 0.001 from the k-points and their smearing. K is less than semilocal functionals usually miss by in an insulator, so which direction is easier isn't settled. The order has less symmetry than the crystal, and this is for the domain whose spins are reversed by the shortest step along [110] and kept by that along a.", "In meV per magnetic atom, the energy along a less that along [120] is made of +0.0061 from spin–orbit coupling in second variation and +0.0088 from the dipolar fields between the atoms (without a sample's shape). Half the change in each element's spin–orbit energy is V −0.0017, Se +0.0076. That splits what two elements cause together equally between them, and would add up to the first part if second order were exact.", "Orbital moments are means over a site's atoms, projected on orthogonalised (Löwdin) atomic orbitals, in second variation, and positive where parallel to the atom's spin.", "The dipolar part is summed over the spin density of the run without spin–orbit coupling. It leaves out each atom's field on itself, taking an atom to be all the points that lie nearest to it. With touching spheres as the atoms, it would be +0.0083 meV per magnetic atom, in place of +0.0088.", "In its projected form, r²SCAN sees the spin density only along the direction that is being tested, so a tilt of the spins away from that direction has no exchange field. Symmetry lets the spins cant when they lie along some of these directions. The projected form leaves out the energy of that canting, which can exceed the whole anisotropy, and reverse its sign. Second variation in the multicollinear form, which includes canting but can also give an ion a false anisotropy, above all one of spin ½, would make the whole energy along a less that along [120] +0.0239 meV per magnetic atom, in place of +0.0148.", "The finest k-mesh has 288 points, with a smearing of 0.05 eV. The directions are compared by their free energies at that smearing. The PAW data and the cutoff, of 495 eV, are the defaults of the DFT code.", "The remaining notes are on the crystal's structure and ground state.", "Its volume ends 11% larger than in the measured structure from which it began, which is beyond the usual error.", "In its magnetic order, a distortion strains the crystal by up to 0.9% and shifts atoms by up to 0.08 Å, which is averaged out in the structure that is given.", "Without a U, the gap in r²SCAN of a compound with moments on an open d shell can be several times too narrow."]}, "run_times": {"this_property": ["r²SCAN single point (16 atoms, 36 k-points, spin-polarised): 11 s on 4 vCPUs (Intel Xeon).", "NumPy and SciPy, dipolar sum over the spin density: 6 s on 4 vCPUs (Intel Xeon).", "r²SCAN single point with force-theorem magnetic anisotropy, continued from the converged state, 2 runs (16 atoms, 36 k-points, 288-point k-mesh for the non-self-consistent bands, spin-polarised): 2.5 to 3.2 min each on 4 vCPUs (Intel Xeon).", "Together these used 24 vCPU-minutes."]}}